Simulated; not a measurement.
{"formula": "Mg(OH)2", "space_group": "P-3m1", "property": "the optical frequencies, with the atoms that move in each", "method": {"name": "lattice dynamics at Γ, starting from the crystal as relaxed in B3LYP", "program": "our DFT code", "run_in": "B3LYP", "as_run": ["Our DFT code calculated the vibrations at Γ by perturbation theory in B3LYP, for the relaxed crystal."], "in_general": "The harmonic frequencies at the zone centre of the primitive cell are calculated in the ground state's own method and magnetic order, for a metal or an insulator. They leave out the longitudinal shift, anharmonicity and the rest of the zone, so they can't show that a crystal is stable. Against 15 or more crystals' measurements, r²SCAN's and HSE06's highest frequency was typically 2 or 3% off, more if soft. Our DFT code gives the force constants, or VASP the forces on displaced atoms, from which our own scripts take them. The scripts impose the crystal's symmetry and the acoustic sum rule, and find the modes."}, "notes": ["Our DFT code calculated the vibrations at Γ by perturbation theory in B3LYP, for the relaxed crystal."], "structure": {"cell": {"a": 3.168, "c": 4.952}, "sites": [["Mg", "1a", 0, 0, 0], ["O", "2d", "1/3", "2/3", 0.2092], ["H", "2d", "1/3", "2/3", 0.4023]], "relaxed_in": "B3LYP", "starting_structure": "a measured one from the Crystallography Open Database"}, "values": {"lowest_optical_vibration_at_Γ_in_cm⁻¹": 271, "highest_vibration_at_Γ_without_the_longitudinal_shift_in_cm⁻¹": 3872}, "notes_on_the_results": {"notes": ["Optical vibrations at Γ in cm⁻¹, each with the element that has the largest share of its kinetic energy: 271 (×2, 99% O), 351 (×2, 58% Mg), 447 (94% O), 451 (×2, 91% H), 489 (58% Mg), 733 (×2, 99% H), 3851 (94% H), 3872 (94% H). In a polar crystal these are the transverse frequencies.", "Each element's frequency in cm⁻¹, if one of its atoms moved in every primitive cell, all in step, with the other atoms held, as a root mean square over sites and directions: Mg 308, O 618 and H 2220. That leaves out the forces between an atom and its own copies, the nearest 3.2 Å away, so an atom that moved alone could be far faster. The root mean square of all the frequencies at Γ, with the three acoustic ones as zero, is 1464 cm⁻¹."]}, "run_times": {"this_calculation": ["Our DFT code, B3LYP DFPT Γ-point phonons with their ground state (5 atoms, 245 k-points): 40 s on 16 vCPUs (Intel Xeon)."]}}